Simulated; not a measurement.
{"formula": "Pr7Ni3", "space_group": "P6_3mc", "property": "Bader charges", "method": {"name": "r²SCAN, with Bader's analysis of the density", "program": "our DFT code", "known_error": "In our tests on ten compounds of lanthanides with 4f in the core, our DFT code's charge on the lanthanide was 0.03 to 0.08 e higher than VASP's, and no other element's differed by more."}, "notes": ["Sites are numbered by element in the order of the structure's list, and are given only where an element's atoms differ by 0.05 e or more.", "A Bader charge is not an oxidation state: in a salt it's usually smaller, and in an alloy it also counts how the atoms share the space.", "Our own script averages the atoms' charges, and gives any maximum of the density on a bond between two like atoms of a non-metal or metalloid to those atoms.", "Electrons between the atoms, as in an electride, count as an atom's unless the density has a maximum there.", "The remaining notes are on the crystal's structure and ground state.", "Pr is calculated as trivalent, with its 4f electrons held in the core, so their moment and levels are left out. Its PAW file is pslibrary's, regenerated with an added f projector that was set by agreement with VASP."], "values": {"mean_charges_e": {"Pr": 0.71, "Ni": -1.66}, "charges_of_unlike_sites_e": {"Pr1": 0.72, "Pr2": 0.82, "Pr3": 0.61}, "mean_basin_volumes_Å3": {"Pr": 28.4, "Ni": 26.2}}, "structure": {"cell": {"a": 9.96, "c": 6.453}, "sites": [["Pr", "2b", "1/3", "2/3", 0], ["Pr", "6c", 0.126, 0.874, 0.219], ["Pr", "6c", 0.4621, 0.5379, 0.5332], ["Ni", "6c", 0.1886, 0.8114, 0.7716]], "relaxed_in": "r²SCAN", "starting_structure": "a calculated one from the Materials Project"}, "ground_state": {"method": "r²SCAN", "program": "our DFT code", "energy_above_hull_meV_per_atom": 6, "magnetic_order_without_4f_moments": "none"}, "run_times": {"this_property": ["Our DFT code, r²SCAN single point with Bader charges (20 atoms, 200 k-points): 48 s on 16 vCPUs (AMD EPYC)."]}}